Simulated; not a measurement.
{"formula": "Cs3CeBi2Se6", "space_group": "C2/m", "property": "effective masses", "method": {"name": "r²SCAN+rVV10 without spin–orbit coupling or phonons, as the bare bands' conductivity masses, averaged over each edge's carriers at 300 K", "program": "The DFT code and BoltzTraP2 26.3.1", "known_error": "We have no test on magnets or on bands as narrow as its holes', whose masses depend strongly on the functional, and whose real carriers often hop as small polarons."}, "notes": ["A carrier's mass is the harmonic mean over directions.", "The distance to the next band is the least at one k-point, among the states within 0.1 eV of the edge.", "A density-of-states mass is that of one band with both spins which would hold as many carriers.", "The moments are held in their order, which a real crystal may have lost at 300 K. Another order, even of nearly the same energy, can halve or double a heavy mass.", "Values are capped at 50 mₑ. A heavier mass is only rough, and the interpolation's noise can make it far too light.", "Coordinates of k are in the reciprocal axes of the conventional cell.", "The remaining notes are on the crystal's structure and ground state.", "r²SCAN leaves the 4f electron of trivalent Ce at the Fermi level, which can make an insulator a metal. A partly filled 4f shell has several states in r²SCAN, and a calculation can end in one that is up to 0.1 eV per atom above the lowest.", "The ground state's two gaps alone don't show whether spin–orbit coupling has inverted the bands.", "With spin–orbit coupling a gap in r²SCAN+rVV10 is usually too narrow, unless the bands are inverted, so it needn't be nearer the real one than the gap without.", "r²SCAN+rVV10 can choose the wrong magnetic order, or give one to a crystal that really has none."], "caution": "Some of these results are doubtful; see the notes after them.", "values": {"electron_mass_mₑ": 0.8, "electron_masses_by_direction_mₑ": {"at 5° from a": 0.51, "along b": 0.62, "at 5° from the normal to the ab plane": 5.7}, "electron_density_of_states_mass_mₑ": 1.0, "effective_density_of_conduction_states_at_300_K_per_cm3": 2.6e+19, "conduction_bottom_at": "zone-boundary point k = (0, 0, 0.5)", "distance_to_the_next_conduction_band_of_its_spin_eV": 0.16, "distance_to_the_conduction_bottom_of_the_other_spin_eV": 0.0, "hole_mass_mₑ": "over 50", "hole_masses_by_direction_mₑ": {"at 5° from the normal to the bc plane": "over 50", "along b": "over 50", "at 5° from c": "over 50"}, "hole_density_of_states_mass_mₑ": 20, "effective_density_of_valence_states_at_300_K_per_cm3": 2.2e+21, "valence_top_at": "zone-boundary point k = (0, 1, 0)", "distance_to_the_next_valence_band_of_its_spin_eV": 1.38, "distance_to_the_valence_top_of_the_other_spin_eV": 1.39}, "structure": {"cell": {"a": 7.523, "b": 13.037, "c": 8.696, "beta": 106.74}, "sites": [["Cs", "2a", 0, 0, 0], ["Cs", "4g", 0, 0.3334, 0], ["Ce", "2d", 0, 0.5, 0.5], ["Bi", "4h", 0, 0.1668, 0.5], ["Se", "4i", 0.2283, 0, 0.6926], ["Se", "8j", 0.2325, 0.3318, 0.6934]], "relaxed_in": "r²SCAN+rVV10", "starting_structure": "a calculated one from the Alexandria database"}, "ground_state": {"method": "r²SCAN+rVV10", "program": "dft", "energy_above_hull_meV_per_atom": 0, "magnetic_order": "ferromagnetic", "kind_of_order_is_decided_in_this_method": false}, "notes_on_the_results": {"notes": ["Spin–orbit coupling, which is left out, takes much of r²SCAN+rVV10's gap, so the real masses may be far from these, and even several times lighter.", "The valence band comes within 0.02 eV of its top at the zone-boundary point k = (0, 0, 0.5) too.", "Holes, whose edge lies at the zone-boundary point k = (0, 1, 0): 3100 mₑ at 5° from the normal to the bc plane, 3500 along b and 8300 at 5° from c, with a harmonic mean of 4100. Their band comes within 0.02 eV of that edge at the zone-boundary point k = (0, 0, 0.5), where the gap counts as direct. Their density-of-states mass, that of one band with both spins which would hold as many carriers as all their valleys do, is 19.8 mₑ. At the edge's own wavevector, the next band of its spin lies 1.49 eV lower. Among the states within 0.1 eV of the edge, that vertical distance falls to about 1.38 eV. The other spin's edge lies about 1.39 eV lower.", "The gap of these bands, 0.91 eV, is well under HSE06's, 2.58, so their edges may be other states than the real ones, or have other shapes.", "The conduction band may be cerium's 4f, which r²SCAN misplaces.", "The remaining notes are on the crystal's structure and ground state.", "The magnetic order is undecided, since the lowest states are too close to rank with confidence.", "The magnetic order is in doubt, since the runs that ranked the orders may have filled the orbitals differently.", "Beside the open 4f shell of trivalent Ce, the gap in r²SCAN+rVV10 usually opens at the 4f levels, and one of this size was typically a third of HSE06's in our tests."]}, "run_times": {"this_property": ["r²SCAN+rVV10 single point with band energies, 5 runs (12 atoms, 100 k-points, spin-polarised): from 2.0 min (bands at 55 k-points) to 4.6 min (bands at 320 k-points) on 16 vCPUs (Intel Xeon), summing to 18 min.", "BoltzTraP2, band interpolation and Boltzmann transport (12 atoms, 7 bands, 498 irreducible k-points): 5 s on 4 vCPUs (AMD EPYC).", "Together these used 4.7 vCPU-hours."]}}